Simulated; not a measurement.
{"kind": "a ferroelectric domain wall's energy and its barrier to moving", "material": "ZrO₂", "phase": "the polar orthorhombic phase (Pca2₁), with its long axis a, its polar and spacer layers of oxygen stacked along b, and its polar axis c. Its non-polar parent is taken as the cubic fluorite", "condition": "a bulk crystal strained across its polar axis, by −1.5% along a and 0% along b, with c relaxed, as in a film", "wall": "180° wall on (010), with the tetragonal pattern reversed and the polar layers shifted by half a cell", "domains": "B is A under the operation (−a,−b,−c) about a cation's site of the cubic fluorite. The tetragonal pattern is the oxygen columns' alternating shift along a.", "route": "As the wall moves, each oxygen stays within its own tetrahedron of cations.", "method": "Plane-wave PAW DFT at 0 K, with no applied field and no zero-point energy, in our DFT code, whose builds are named with the runs below. The main method is r²SCAN+rVV10, on whose forces the structures were relaxed. The periodic cell has 132 sites and two walls, and is 56 Å long. Its first two vectors are the single domain's, and its third was free, under that domain's own stress, so that the energies are enthalpies. The two domains were joined at a plane and relaxed. After a first, narrower search, the learned potential PET-MAD relaxed 180 shaken or shifted copies of one wall, in 2 rounds that each began from the lowest form so far. DFT relaxed 1 form, that of the first search included, each with the second wall made an image of the first, and the wall's energy is half of the cell's excess. A form was barred if it changed the middle of a domain, moved the wall, left over 11.5 Å with no polar row, had a monoclinic layer or reversed the polarisation more than once. The step is a climbing elastic band of 15 images, on which one wall moves by 5.06 Å to its next like place, everywhere at once. PET-MAD relaxed 12 starting paths, and DFT 2 of them, with steps that the potential proposed. For those starts and steps, a rough term for long-range electric fields was added to the potential. r²SCAN and PBEsol each relaxed the main method's form again, on its own relaxed crystal's lattice, and its band too if that form lasted. The values in LDA and HSE06 are single points on the main method's structures, stretched to each one's own lattice, which tend to agree better than separate relaxations would. Our DFT code's energies are on a 4×4×1 k-mesh through Γ, where the relaxations had it shifted, at a cutoff of 540 eV (510 in HSE06). Its search for lower electronic states was on for each of those points, which were closed shells, without spin. A real wall moves far more easily, by small nuclei and with the help of heat.", "numerical_checks": "In a few early wurtzites and PbTiO₃, VASP's wall energies and barriers on the same structures lay within 3% of these. In 19 walls a search three times as wide changed no energy by over 0.1%, and lowered no barrier by over 3.4 mJ/m² (7%). In short cells of 17 wurtzites and PbTiO₃ the RPA's wall energies lay 3 to 14% over r²SCAN's, and its barriers within 9%. In AgI, CuI and CuBr its energies were 25 to 290% higher, and its barriers up to 41%. In nine fluorites its energies lay within 3%, but for the Pbca wall's, which were about 10 mJ/m² (35 to 71%) lower, and its barriers were up to 54% higher. In longer cells GaN's values moved by under 1%, and the energy and barrier of PbTiO₃'s 90° wall by 1.5 and 11%.", "series": ["The 180° wall on (010), with the tetragonal pattern reversed and the polar layers shifted by half a cell, moving so that each oxygen stays within its own tetrahedron of cations, in bulk ZrO₂ that is strained across its polar axis, changing the strain along a"], "lab_check": "No measured wall energy, barrier or binding energy was found for HfO₂ or ZrO₂, so these values are unchecked. Of the first twelve 180° walls calculated in Hf₀.₅Zr₀.₅O₂, the main method's lowest is the one that is locally Pbca, which is the one that has been imaged (PMC8814215). That is a weak test, since earlier calculations agree. A preprint's line scans find more La at two of HfO₂'s walls than in the domains (arXiv:2603.15041), and our mark, set beforehand, was that La paired with a vacancy binds by over 0.05 eV at more than half of the walls. It does so at four of the six that were calculated, one of them by only 0.07 eV, and the other two give no binding, since the vacancy hops. That too is weak, as it tests only a sign, and our rule for telling a hop was settled after those runs.", "doubts": ["A step of this wall has several routes, often within about a tenth of each other, which the methods rank differently. All follow the main method's here, so another's own barrier can be lower, the LDA's perhaps by a third."], "barrier_to_one_step_mJ_per_m2": {"r²SCAN+rVV10": 312.1, "r²SCAN": 325.6, "PBEsol": 286.1, "LDA": 237.0, "HSE06": 312.9}, "frame": "The wall lies in the xy plane, with the domain A above it and B below, and a step moves it upwards, so that B grows. From the non-polar parent, A's cations are shifted against its anions towards +x, and B's towards −x, and at a 90° wall both towards +z as well. A row is a line of atoms along x.", "in_r²SCAN+rVV10": {"single_domain": {"lattice_Å": {"a": 5.192, "b": 5.06, "c": 5.107}, "tensile_stress_GPa": {"a": -5.4, "b": -1.8, "c": 0.0}, "change_of_polarisation_as_the_wall_passes_by_Berry_phases_µC_per_cm2": 112.0}, "expansion_across_the_wall_pm": 3, "offset_of_A's_cation_lattice_from_B's_along_x_and_y_pm": [-8, 0], "form": "The wall has split in two. The polarisation reverses across one spacer layer, as in the antipolar phase (Pbca), and the extra layer lies within one domain, between polar layers of the same sign.", "rows_across_the_wall": {"columns": "element, height above the wall (Å), shift along x (Å) from the middle of its four cations in the cubic parent", "rows": ["O -6.5 0.009", "O -6.5 0.008", "O -4.0 0.605", "O -4.0 0.615", "O -1.5 0.014", "O -1.5 -0.018", "O 1.1 -0.575", "O 1.1 -0.523", "O 3.6 0.000", "O 3.6 -0.103", "O 6.1 -0.139", "O 6.1 -0.006", "O 8.7 -0.459", "O 8.7 -0.510"]}, "bonds_and_charges": {"about": "An ion's neighbours are the counter-ions within 1.27 times the mean of its three shortest bonds.", "in_a_domain": {"Zr": {"ions_by_number_of_neighbours": {"7": 4}, "shortest_mean_longest_bond_Å": [2.034, 2.153, 2.245], "least_and_most_Bader_charge": [2.69, 2.69]}, "O": {"least_and_most_Bader_charge": [-1.35, -1.34]}}, "within_2.9_Å_of_the_wall": {"Zr": {"ions_by_number_of_neighbours": {"7": 6}, "shortest_mean_longest_bond_Å": [2.021, 2.154, 2.273], "least_and_most_Bader_charge": [2.69, 2.69]}, "O": {"least_and_most_Bader_charge": [-1.36, -1.33]}}, "the_same_at_the_top_of_the_step": {"Zr": {"ions_by_number_of_neighbours": {"8": 6}, "shortest_mean_longest_bond_Å": [2.062, 2.224, 2.489], "least_and_most_Bader_charge": [2.69, 2.72]}, "O": {"least_and_most_Bader_charge": [-1.36, -1.35]}}}, "step": {"wall's_area_in_the_cell_Å2": 26.5, "images'_energies_meV": [0, 42, 139, 272, 430, 516, 458, 469, 387, 266, 208, 181, 174, 177, 128, 47, -1], "share_of_the_step's_dipole_by_formal_charges": [0.0, 0.05, 0.1, 0.2, 0.31, 0.41, 0.49, 0.59, 0.74, 0.82, 0.86, 0.87, 0.9, 0.96, 1.0, 1.02, 1.0], "furthest_move": "O, by 1.73 Å", "order": "The cell's 2 moving rows go partly out of step.", "field_that_would_tilt_every_image_below_the_start_to_first_order_MV_per_cm": 15.0}}, "in_r²SCAN": {"lattice_Å": {"a": 5.207, "b": 5.072, "c": 5.12}, "tensile_stress_GPa": {"a": -5.2, "b": -1.7, "c": 0.0}, "change_of_polarisation_as_the_wall_passes_by_Berry_phases_µC_per_cm2": 108.4}, "in_PBEsol": {"lattice_Å": {"a": 5.178, "b": 5.05, "c": 5.095}, "tensile_stress_GPa": {"a": -5.3, "b": -1.7, "c": 0.0}, "change_of_polarisation_as_the_wall_passes_by_Berry_phases_µC_per_cm2": 113.1}, "band_edges": {"about": "On the k-mesh, with the potentials lined up in the middles of the domains.", "r²SCAN+rVV10": {"gap_of_a_single_domain_eV": 4.426, "gap_of_the_cell_with_walls_eV": 4.277, "shifts_of_its_valence_and_conduction_edges_eV": [0.07, -0.08]}, "HSE06": {"gap_of_a_single_domain_eV": 5.557, "gap_of_the_cell_with_walls_eV": 5.405, "shifts_of_its_valence_and_conduction_edges_eV": [0.07, -0.08]}}, "structure_in_r²SCAN+rVV10": {"about": "The atoms within 5.5 Å of the plane where the domains were joined, in Å.", "cell": [[5.107, 0.0, 0.0], [0.0, 5.192, 0.0], [0.0, 0.001, 55.724]], "atoms": ["Zr 0.055 -0.162 -5.164", "Zr 2.608 2.757 -5.164", "O 1.926 1.935 -3.426", "O 4.480 0.661 -3.426", "O 1.936 4.528 -4.195", "O 4.490 3.260 -4.195", "Zr 0.035 2.429 -2.456", "Zr 2.588 0.166 -2.456", "O 1.312 1.249 -1.075", "O 3.865 1.347 -1.075", "O 1.280 3.951 -1.500", "O 3.833 3.837 -1.500", "Zr 0.007 -0.158 -0.117", "Zr 2.561 2.753 -0.117", "O 0.667 0.699 1.590", "O 3.220 1.897 1.590", "O 0.719 3.298 0.891", "O 3.272 4.490 0.891", "Zr -0.076 2.483 2.577", "Zr 2.477 0.113 2.577", "O 1.250 1.494 3.896", "O 3.803 1.101 3.896", "O 1.146 4.062 3.662", "O 3.700 3.726 3.662", "Zr 0.022 -0.011 5.044", "Zr 2.575 2.607 5.045"]}, "run_times": ["r²SCAN+rVV10 relaxation of the unit cell in our DFT code, with starts or steps proposed by the learned potential PET-MAD, and its Berry phases, 2 runs (12 atoms): 42 to 160 s each on 8 vCPUs (AMD EPYC, Intel Xeon).", "r²SCAN+rVV10 relaxations and elastic bands of a clean wall in our DFT code, with starts or steps proposed by the learned potential PET-MAD and a rough term for long-range fields (132 atoms): 6,842 s on 16 vCPUs (AMD EPYC).", "search for a wall's forms by the learned potential PET-MAD, with a rough term for long-range fields, 2 runs (132 atoms): 423 to 1,020 s each on 16 vCPUs (AMD EPYC, Intel Xeon).", "r²SCAN+rVV10 relaxation of a clean wall in our DFT code, with starts or steps proposed by the learned potential PET-MAD, 2 runs (132 atoms): 215 to 758 s each on 16 vCPUs (Intel Xeon).", "search for a wall's paths by the learned potential PET-MAD, with a rough term for long-range fields (132 atoms): 1,271 s on 16 vCPUs (Intel Xeon).", "r²SCAN+rVV10 elastic band of a clean wall in our DFT code, with starts or steps proposed by the learned potential PET-MAD and a rough term for long-range fields, 2 runs (132 atoms): 2,648 to 2,771 s each on 16 vCPUs (AMD EPYC).", "r²SCAN+rVV10 single points in our DFT code, with a search for lower electronic states (132 atoms): 1,119 s on 16 vCPUs (AMD EPYC 9755).", "LDA relaxation of the unit cell in our DFT code, with starts or steps proposed by the learned potential PET-MAD, and its Berry phases, 2 runs (12 atoms): 42 to 61 s each on 8 vCPUs (AMD EPYC).", "LDA single points in our DFT code, with a search for lower electronic states (132 atoms): 296 s on 16 vCPUs (AMD EPYC 9755).", "HSE06 relaxation of the unit cell in our DFT code, with starts or steps proposed by the learned potential PET-MAD, 2 runs (12 atoms): 51 to 164 s each on 8 vCPUs (AMD EPYC, Intel Xeon).", "HSE06 single points in our DFT code, with a search for lower electronic states (132 atoms): 104 s on one H100.", "r²SCAN relaxation of the unit cell in our DFT code, with starts or steps proposed by the learned potential PET-MAD, and its Berry phases, 2 runs (12 atoms): 49 to 320 s each on 8 vCPUs (AMD EPYC, Intel Xeon).", "r²SCAN relaxations and elastic bands of a clean wall in our DFT code, with starts or steps proposed by the learned potential PET-MAD and a rough term for long-range fields (132 atoms): 13,663 s on 16 vCPUs (Intel Xeon).", "r²SCAN relaxation of a clean wall in our DFT code, with starts or steps proposed by the learned potential PET-MAD, 2 runs (132 atoms): 225 to 288 s each on 16 vCPUs (AMD EPYC 9755).", "r²SCAN elastic band of a clean wall in our DFT code, with starts or steps proposed by the learned potential PET-MAD and a rough term for long-range fields (132 atoms): 5,641 s on 16 vCPUs (Intel Xeon).", "r²SCAN single points in our DFT code, with a search for lower electronic states (132 atoms): 1,592 s on 16 vCPUs (Intel Xeon).", "PBEsol relaxation of the unit cell in our DFT code, with starts or steps proposed by the learned potential PET-MAD, and its Berry phases, 2 runs (12 atoms): 39 to 51 s each on 8 vCPUs (AMD EPYC).", "PBEsol relaxations and elastic bands of a clean wall in our DFT code, with starts or steps proposed by the learned potential PET-MAD and a rough term for long-range fields (132 atoms): 17,673 s on 16 vCPUs (Intel Xeon).", "PBEsol relaxation of a clean wall in our DFT code, with starts or steps proposed by the learned potential PET-MAD, 2 runs (132 atoms): 161 to 345 s each on 16 vCPUs (AMD EPYC 9755).", "PBEsol elastic band of a clean wall in our DFT code, with starts or steps proposed by the learned potential PET-MAD and a rough term for long-range fields (132 atoms): 2,035 s on 16 vCPUs (Intel Xeon).", "PBEsol single points in our DFT code, with a search for lower electronic states (132 atoms): 162 s on 16 vCPUs (AMD EPYC)."]}